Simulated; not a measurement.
{"formula": "Cs2MgCd2Se4", "space_group": "C2/m", "property": "Bader charges", "method": {"name": "r²SCAN+rVV10, with Bader's analysis of the density", "program": "our DFT code", "known_error": "In our tests on over 100 crystals, our DFT code's and VASP's mean charges of an element differed by 0.01 e in the median, and by about 0.3 e at most, in perchlorates, where our DFT code's match a calculation with all the electrons."}, "notes": ["Sites are numbered by element in the order of the structure's list, and are given only where an element's atoms differ by 0.05 e or more.", "A Bader charge is not an oxidation state: in a salt it's usually smaller, and in an alloy it also counts how the atoms share the space.", "Our own script averages the atoms' charges, and gives any maximum of the density on a bond between two like atoms of a non-metal or metalloid to those atoms.", "The remaining notes are on the crystal's structure and ground state.", "The gap in r²SCAN+rVV10 is typically 20 to 30% too narrow, by our tests."], "structure": {"cell": {"a": 16.557, "b": 4.16, "c": 8.224, "beta": 106.61}, "sites": [["Cs", "4i", 0.1235, 0, 0.5436], ["Mg", "2a", 0, 0, 0], ["Cd", "4i", 0.3318, 0, 0.0206], ["Se", "4i", 0.2082, 0, 0.1874], ["Se", "4i", 0.4863, 0, 0.2114]], "relaxed_in": "r²SCAN+rVV10", "starting_structure": "a calculated one from the Alexandria database"}, "values": {"mean_charges_e": {"Cs": 0.78, "Mg": 1.67, "Cd": 0.72, "Se": -1.17}, "charges_of_unlike_sites_e": {"Se1": -1.02, "Se2": -1.31}, "mean_basin_volumes_Å3": {"Cs": 36.9, "Mg": 7.2, "Cd": 20.2, "Se": 37.5}}, "ground_state": {"method": "r²SCAN+rVV10", "program": "our DFT code", "energy_above_hull_meV_per_atom": 47, "magnetic_order": "none"}, "run_times": {"this_property": ["Our DFT code, r²SCAN+rVV10 single point with Bader charges (9 atoms, 160 k-points): 17 s on 16 vCPUs (Intel Xeon)."]}}